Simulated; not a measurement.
{"formula": "ZnBeSe2", "space_group": "Pmc2_1", "property": "refractive index and optical absorption", "method": {"name": "r²SCAN by independent particles, moved to HSE06's gap, without excitons, local fields, phonons or spin–orbit coupling", "program": "dft", "known_error": "In our tests on 54 crystals with direct gaps over 1.2 eV, it missed the refractive index measured below the gap by 3% on average, while Abbe numbers were about a quarter too high, and absorption near the edge was often only half the measured."}, "notes": ["The onsets share the error of HSE06's gap. In our tests on 150 semiconductors to which it gave 1 to 4 eV, HSE06 missed the measured gap by 0.3 eV on average, and was up to about 1 eV too narrow in ionic ones.", "The remaining notes are on the crystal's structure and ground state.", "The gap in r²SCAN is typically 20 to 30% too narrow, by our tests."], "caution": "Some of these results are doubtful; see the notes after them.", "structure": {"cell": {"a": 3.802, "b": 6.64, "c": 6.288}, "sites": [["Zn", "2a", 0, 0.171, 0], ["Be", "2b", 0.5, 0.3395, 0.4964], ["Se", "2a", 0, 0.1822, 0.3883], ["Se", "2b", 0.5, 0.3525, 0.8543]], "relaxed_in": "r²SCAN", "starting_structure": "a calculated one from the Alexandria database"}, "values": {"refractive_index_at_long_wavelengths": 2.41, "electronic_permittivity": 5.79, "refractive_index_at_589_nm": 2.51, "refractive_index_at_589_nm_by_polarisation": {"along a": 2.49, "along b": 2.52, "along c": 2.53}, "birefringence_at_long_wavelengths": 0.037, "birefringence_at_589_nm": 0.042, "abbe_number": 19, "onset_of_direct_absorption_at_1_per_μm_eV": 3.63, "onset_above_band_gap_eV": 0.16, "onset_of_direct_absorption_at_10_per_μm_eV": 4.45, "direct_absorption_at_589_nm_per_μm": 0, "efficiency_of_an_ideal_solar_cell_0.5_μm_thick_by_direct_absorption_percent": 0.9}, "ground_state": {"method": "r²SCAN", "program": "dft", "energy_above_hull_meV_per_atom": 23, "magnetic_order": "none"}, "notes_on_the_results": {"notes": ["Every transition is moved up by 0.49 eV, which makes the least direct gap 3.47 eV, as in HSE06. That is also its band gap.", "The transition across r²SCAN's least direct gap, at Γ, is allowed: its Kane energy 2|p|²/m is 3.79 eV, as a mean over polarisations (11 along a, 0.00 along b and 0.00 along c).", "Some polarisation reaches 1 per μm at 3.50 eV, and at 3.76 eV all of them do, a spread of 0.26 eV. By axis, it is first reached at 3.50 eV along a, 3.66 eV along b and 3.76 eV along c.", "Up to 10 eV, the mean ε₂, smoothed, has a peak of 13 at 6.9 eV.", "Spin–orbit coupling, which is left out, narrows the band gap by 0.08 eV, and may move the onsets by as much."]}, "run_times": {"this_property": ["HSE06 single point with band energies (8 atoms, 54 k-points, bands at 5 k-points): 20 s on 16 vCPUs (AMD EPYC).", "r²SCAN single point with independent-particle optics, 2 runs (8 atoms, 108 k-points): 18 s (1 k-point for the optics, 16 empty bands) and 2.5 min (32 empty bands) on 4 vCPUs (AMD EPYC).", "Together these used 17 vCPU-minutes."]}}